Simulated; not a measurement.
{"formula": "CaCuIn", "space_group": "Pnma", "property": "relaxed structure and formation energy", "method": {"name": "r²SCAN", "program": "dft", "known_error": "On alloys and other crystals with few anions or none in our tests, it missed measured formation enthalpies by 0.05 eV per atom and volumes by 1.5% on average. Its competing phases and elements may have used any of our builds. Put on one zero, their energies agreed within 0.13 meV per atom in nine of ten, but about one magnetic run in fifty ended in another state."}, "notes": ["A learned potential took the relaxation's first steps, and DFT finished it. No distortion of lower symmetry was looked for, except any that an order of spins or orbitals brings, so the crystal may be unstable against one.", "The hull is built from a list of measured and predicted phases of these elements, in the same method. Most of those were relaxed by a learned potential and then loosely by DFT, which in a few left the potential's cell as it was.", "In our tests the cohesive energies of 22 transition metals missed by 0.4 eV per atom on average, and a compound carries its elements' errors in proportion.", "The states at the Fermi level are averaged over about 0.1 eV.", "The formation energy is relative to fcc Ca, fcc Cu and tetragonal In.", "Our list of phases has no other structure of this formula, so none was compared."], "values": {"formation_energy_eV_per_atom": -0.369, "energy_above_hull_meV_per_atom": 30, "cohesive_energy_eV_per_atom": 3.16, "band_gap_eV": 0.0, "states_at_fermi_level_per_eV_per_atom": 0.37, "unenhanced_sommerfeld_coefficient_mJ_per_K2_per_mol_of_atoms": 0.86, "density_g_per_cm3": 5.48, "volume_Å3_per_atom": 22.06, "magnetic_order": "none", "dimensions_of_bonding": 3, "is_polar": false, "nearest_neighbours_Å": {"Cu–In": 2.72, "Ca–Cu": 3.09}, "neighbours": {"Ca": "5 Cu (3 at 3.09 and 2 at 3.22 Å), 6 In (1 at 3.23, 3 at 3.33 and 2 at 3.37 Å) and 4 Ca (2 at 3.71 and 2 at 3.80 Å)", "Cu": "4 In (1 at 2.72 and 3 at 2.73 Å) and 5 Ca (3 at 3.09 and 2 at 3.22 Å)", "In": "4 Cu (1 at 2.72 and 3 at 2.73 Å), 6 Ca (1 at 3.23, 3 at 3.33 and 2 at 3.37 Å) and 2 In at 3.35 Å [distorted cuboctahedron]"}, "lowest_mixture_of_other_formulas": [{"formula": "CaCu5", "space_group": "P6/mmm", "share_of_atoms": 0.4, "formation_energy_eV_per_atom": -0.115, "structure_is_from": "the Materials Project"}, {"formula": "CaIn", "space_group": "I4/mmm", "share_of_atoms": 0.4, "formation_energy_eV_per_atom": -0.586, "structure_is_from": "the Materials Project"}, {"formula": "CaIn2", "space_group": "P6_3/mmc", "share_of_atoms": 0.2, "formation_energy_eV_per_atom": -0.594, "structure_is_from": "the Materials Project"}], "energy_above_that_mixture_meV_per_atom": 30}, "structure": {"cell": {"a": 7.272, "b": 4.503, "c": 8.084}, "sites": [["Ca", "4c", 0.0249, 0.25, 0.1812], ["Cu", "4c", 0.2853, 0.25, 0.8788], ["In", "4c", 0.1558, 0.25, 0.5634]], "relaxed_in": "r²SCAN", "before_relaxation": {"source": "a calculated one from the Alexandria database", "space_group": "Pnma", "cell": {"a": 7.419, "b": 4.314, "c": 8.524}, "sites": [["Ca", "4c", 0.0236, 0.25, 0.1806], ["Cu", "4c", 0.2778, 0.25, 0.8714], ["In", "4c", 0.155, 0.25, 0.5602]]}}, "notes_on_the_results": {"notes": ["The relaxed crystal is itself among the listed phases, one built by analogy with a form of CaAuIn.", "No lower state came from starting with parallel or opposed spins."]}, "run_times": {"relaxation_and_ground_state": ["The learned potential PET-MAD, first guess at the structure, which DFT may not use (12 atoms): 19 s on 4 vCPUs (AMD EPYC).", "r²SCAN single point, 8 runs (12 atoms): from 16 s (128 k-points, light settings) to 37 s (128 k-points, spin-polarised, light settings) on 4 vCPUs (AMD EPYC), summing to 3.6 min.", "r²SCAN single point, 3 runs (spin-polarised, light settings): from 13 s (12 atoms, 128 k-points) to 35 s (24 atoms, 64 k-points) on 16 vCPUs (AMD EPYC), summing to 79 s.", "r²SCAN relaxation (12 atoms, 144 k-points, 6 steps): 15 s on 16 vCPUs (AMD EPYC).", "r²SCAN single point with band energies (12 atoms, 168 k-points, bands at 170 k-points): 21 s on 16 vCPUs (AMD EPYC).", "Together these used 46 vCPU-minutes."]}}